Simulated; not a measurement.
{"formula": "PbTe", "space_group": "Fm-3m", "property": "the optical frequencies, with the atoms that move in each", "method": {"name": "lattice dynamics at Γ, starting from the crystal as relaxed in AM05", "program": "VASP 6.6.1", "run_in": "AM05", "as_run": ["VASP calculated the vibrations at Γ from displacements in AM05, for the relaxed crystal."], "in_general": "The harmonic frequencies at the zone centre of the primitive cell are calculated in the ground state's own method and magnetic order, for a metal or an insulator. They leave out the longitudinal shift, anharmonicity and the rest of the zone, so they can't show that a crystal is stable. Against 15 or more crystals' measurements, r²SCAN's and HSE06's highest frequency was typically 2 or 3% off, more if soft. Our DFT code gives the force constants, or VASP the forces on displaced atoms, from which our own scripts take them. The scripts impose the crystal's symmetry and the acoustic sum rule, and find the modes."}, "notes": ["VASP calculated the vibrations at Γ from displacements in AM05, for the relaxed crystal."], "structure": {"cell": {"a": 6.467}, "sites": [["Pb", "4a", 0, 0, 0], ["Te", "4b", 0.5, 0.5, 0.5]], "relaxed_in": "AM05", "starting_structure": "a measured one from the Crystallography Open Database"}, "values": {"lowest_optical_vibration_at_Γ_in_cm⁻¹": 36, "highest_vibration_at_Γ_without_the_longitudinal_shift_in_cm⁻¹": 36}, "notes_on_the_results": {"notes": ["Optical vibrations at Γ in cm⁻¹: 36 (×3). Its kinetic energy is 62% Te and 38% Pb. In a polar crystal these are the transverse frequencies.", "Each element's frequency in cm⁻¹, if one of its atoms moved in every primitive cell, all in step, with the other atoms held, as a root mean square over sites and directions: Pb 22 and Te 28. The root mean square of all the frequencies at Γ, with the three acoustic ones as zero, is 25 cm⁻¹."]}, "run_times": {"this_calculation": ["VASP, AM05 forces in one displaced cell for Γ phonons, 4 runs (2 atoms): from 29 s (8×8×8 k-mesh) to 36 s (13×13×13 k-mesh) on 16 vCPUs (AMD EPYC), summing to 2.1 min."]}}